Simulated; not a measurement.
{"formula": "ZrTi2O6", "space_group": "P1", "property": "spin–orbit splittings at the band edges", "method": {"name": "r²SCAN with spin–orbit coupling", "program": "dft", "known_error": "In our tests on 11 semiconductors with no atom heavier than tellurium, r²SCAN's split-off energies were typically 5% under the measured ones (in Carrier and Wei, arXiv:cond-mat/0403409), while its gaps are usually too narrow, and its spin splittings have had only one test against measurement (Sakano et al., arXiv:1205.3005)."}, "notes": ["The bands, and so the gap, were made self-consistent with spin–orbit coupling, with no atom moved.", "Coordinates of k are in the reciprocal axes of the conventional cell.", "The remaining notes are on the crystal's structure and ground state.", "In a wide-gap oxide of Ti, V, Nb, Ta, Mo or W, the gap in r²SCAN is typically 0 to 15% below the measured edge of absorption, by our tests."], "values": {"r²SCAN_gap_without_the_coupling_eV": 3.16, "r²SCAN_gap_with_the_coupling_eV": 3.15, "valence_top_at": "Γ", "conduction_bottom_at": "near k = (0, 0.13, 0.5)", "valence_spin_splitting_meV": 0, "valence_spin_splitting_coefficient_α_eV_Å": "under 0.05", "conduction_spin_splitting_meV": 3, "conduction_spin_splitting_coefficient_α_eV_Å": "under 0.05"}, "structure": {"cell": {"a": 4.721, "b": 5.544, "c": 15.002, "alpha": 89.94, "beta": 88.8, "gamma": 89.93}, "sites": [["Zr", "1a", 0, 0, 0], ["Zr", "1a", 0.0108, 0.9789, 0.3289], ["Zr", "1a", 0.4954, 0.1112, 0.5041], ["Zr", "1a", 0.9803, 0.595, 0.8342], ["Ti", "1a", 0.4764, 0.489, 0.664], ["Ti", "1a", 0.5022, 0.4764, 0.3324], ["Ti", "1a", 0.4988, 0.4731, 1.0024], ["Ti", "1a", 0.4814, 0.123, 0.8305], ["Ti", "1a", 0.5136, 0.1151, 0.1677], ["Ti", "1a", 0.9873, 0.6203, 0.5009], ["Ti", "1a", 1.0081, 0.6047, 0.1646], ["Ti", "1a", 0.9811, 0.9838, 0.6707], ["O", "1a", 0.186, 0.9127, 0.5623], ["O", "1a", 0.2023, 0.6887, 0.7183], ["O", "1a", 0.2315, 0.6754, 0.0566], ["O", "1a", 0.2268, 0.9047, 0.8852], ["O", "1a", 0.2505, 0.9011, 0.2165], ["O", "1a", 0.2469, 0.6807, 0.3939], ["O", "1a", 0.226, 0.1918, 0.7287], ["O", "1a", 0.2728, 0.4139, 0.2248], ["O", "1a", 0.2549, 0.421, 0.5584], ["O", "1a", 0.2598, 0.3918, 0.9027], ["O", "1a", 0.29, 0.1973, 0.3887], ["O", "1a", 0.309, 0.1849, 0.0624], ["O", "1a", 0.6663, 0.4175, 0.7723], ["O", "1a", 0.7154, 0.1908, 0.2729], ["O", "1a", 0.7207, 0.2028, 0.9309], ["O", "1a", 0.713, 0.1907, 0.6181], ["O", "1a", 0.7413, 0.4151, 0.4414], ["O", "1a", 0.7562, 0.4023, 0.1044], ["O", "1a", 0.7387, 0.686, 0.6071], ["O", "1a", 0.7535, 0.6922, 0.949], ["O", "1a", 0.7458, 0.9162, 0.7766], ["O", "1a", 0.7807, 0.9062, 0.117], ["O", "1a", 0.7817, 0.6683, 0.2739], ["O", "1a", 0.7845, 0.8968, 0.443]], "relaxed_in": "r²SCAN", "starting_structure": "a calculated one from the Materials Project"}, "ground_state": {"method": "r²SCAN", "program": "dft", "energy_above_hull_meV_per_atom": 32, "magnetic_order": "none"}, "notes_on_the_results": {"notes": ["Without the coupling, neither edge is a threefold level that lies clear of the other bands, so no split-off energy is given.", "Spins at the valence edge: the band's two branches lie within 1 meV of each other. Near Γ they have no splitting that is linear in k, or one with a coefficient under 0.05 eV Å. The fit gives about 0.010, which is too small to be resolved here.", "Spins at the conduction edge: the band's two branches lie 2.6 meV apart. The edge lies 0.142 Å⁻¹ from the zone-boundary point k = (0, 0, 0.5), where time reversal makes them meet, and 1.7 meV lower than the band there. Near that point they have no splitting that is linear in k, or one with a coefficient under 0.05 eV Å. The fit gives about 0.019, which is too small to be resolved here."]}, "run_times": {"this_property": ["r²SCAN+SOC single point with band energies (36 atoms, 24 k-points, with a search for the band edges over many further k-points): 2.3 min on 16 vCPUs (AMD EPYC)."]}}